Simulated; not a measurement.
{"material": "amorphous SiO₂/largely crystalline HfO₂ with an oxide layer of 75% Mg and 25% Y", "family": "dipole layers between amorphous silica and largely crystalline hafnia", "design": {"dopant": "Mg", "codopant": "Y", "share": 25}, "added_cations_1e14_per_cm2": {"Mg": 5.44, "Y": 1.81}, "method": "Learned potentials made this structure. NEP89 quenched the two films, and PET-MAD relaxed them, and then, with every mass set to 25 u, melted the middle of the stack at 5000 K, held it at 3200 K for 4.5 ps, cooled it to 1400 K in 9 ps and then to 100 K, and relaxed it. r²SCAN at 500 eV (PAW, Γ point, dipole correction) then relaxed it for up to 12 steps, towards 0.12 eV/Å. Atoms tagged 0 stayed where the potentials put them, and those tagged 2 moved as one body. The undoped stacks' and crystalline oxides' values were calculated beforehand in the DFT code, with the same PAW files. A threshold shift is the vacuum step of a blank, which is the same stack with a layer of HfO₂, less this stack's.", "check_against_measurements": "This method missed its check: for six elements, differences between mean shifts were 0.32 V off, where 0.25 was allowed and predicting no change gives 0.44. That supports a large change's direction, and not its size. The other quantities are unchecked. Measured with Y alone, in other stacks: −0.14 V for 0.1 nm of its oxide, and −0.22 V for 0.7 nm (Zheng et al., IEEE Transactions on Electron Devices, 2022).", "limits": "There is no silicon channel, gate metal or fixed charge, and the layer was put at the interface by hand. The potentials have no explicit long-range electrostatics. PET-MAD's energies favour large dipoles more than r²SCAN's do, so it probably exaggerates differences between layers. The slab's free faces can set its gap. The melt's height is fixed by an assumed volume for each oxide, which the added thickness mostly repeats.", "note": "This is one small glass. Its step scatters from glass to glass by 0.6 to 1.2 V, depending on the layer, so only the mean of many is a prediction. A state's shares are as the DFT code divides it among the atoms, and another division would give other shares.", "zero_of_the_shifts": "The blank only adds HfO₂ to HfO₂, which should shift nothing, yet its vacuum step lies 0.26 ± 0.05 V from that of the stack with no layer, for an unknown cause. So the zero of these shifts is unsure by about that much, and those from the blank were mostly more negative than the measured ones.", "threshold_shift_of_all_cells_V": {"mean": -0.3, "standard_error": 0.068, "cells": 128, "mean_from_the_stack_with_no_layer": -0.035}, "r2SCAN": {"vacuum_step_hafnia_less_silica_eV": -2.05, "slab_gap_eV": 3.593, "highest_filled_state_shares": {"Si": 0.03, "O": 0.94, "Hf": 0.02, "Mg": 0.01, "Y": 0.01}, "lowest_empty_state_shares": {"Si": 0.0, "O": 0.39, "Hf": 0.6, "Mg": 0.0, "Y": 0.0}, "threshold_shift_V": 0.028, "largest_force_left_eV_per_angstrom": 0.839, "dopants": {"Mg": {"effective_coordination_number": 4.27, "oxygen_bond_angstrom": 2.024, "share_of_its_oxygens_on_Si": 0.5, "share_of_its_oxygens_on_Hf": 0.62}, "Y": {"effective_coordination_number": 5.03, "oxygen_bond_angstrom": 2.248, "share_of_its_oxygens_on_Si": 0.67, "share_of_its_oxygens_on_Hf": 0.5}}, "Si_O_Si_bridges": 39, "oxygens_on_one_Si": 18, "O_O_bonds": 0}, "structure_from_the_learned_potentials": {"cell_angstrom": [10.5, 10.5, 28.0], "elements": "Si O Si O Si O Si Si O O O Si O Si O O O Si O O O O Si O Si O O O O Si O O O O O O Si Si Si Si Si O O O O O Si O O O O O O O O O Si O O O Si Si O O O Si O Si O O Si Si O O Hf Hf O O Hf O Hf O O O O Hf Hf O Hf O Hf O O Hf O O O O O Hf O Hf O O O O Hf O O O O Hf O O Hf O O Hf Hf O O Hf O Hf Hf O Hf O O O Hf O O O Hf O O O O O O Hf Hf O O O Mg O O O Mg Y Mg Mg Mg O O O Y O Mg", "tags": "01010000111111011111110110011001001011101000011110000010000101001101001012122112212112211222111221112121111122121111221112221212122122122212122211111111111111111", "positions_angstrom": [[3.743, 9.258, 7.155], [6.08, 2.719, 10.835], [0.996, 9.025, 6.314], [0.766, 1.976, 11.179], [5.669, 6.847, 7.321], [3.729, 0.395, 7.368], [1.188, 6.043, 5.994], [9.689, 3.949, 5.763], [6.098, 8.062, 12.939], [4.685, 10.122, 13.847], [4.641, 7.094, 10.81], [7.486, 2.254, 11.54], [1.463, 7.716, 10.431], [8.78, 1.229, 9.248], [6.398, 7.084, 8.746], [7.799, 6.545, 14.628], [2.453, 5.566, 11.553], [5.524, 8.807, 14.3], [0.196, 4.654, 9.807], [9.522, 0.116, 10.233], [6.758, 9.225, 15.34], [1.33, 10.053, 17.148], [3.985, 4.706, 6.116], [1.336, 8.0, 15.544], [3.999, 5.612, 11.145], [5.349, 4.508, 5.19], [6.988, 3.467, 7.023], [8.606, 2.51, 10.259], [8.255, 3.183, 12.67], [10.188, 5.199, 8.428], [9.614, 4.097, 7.39], [0.332, 10.247, 12.488], [8.946, 6.193, 8.713], [3.477, 3.138, 6.354], [5.191, 5.496, 12.398], [4.702, 2.614, 8.436], [4.535, 1.208, 14.296], [5.939, 6.917, 11.821], [5.486, 3.533, 9.58], [4.295, 1.884, 7.051], [7.53, 5.383, 15.649], [2.595, 9.152, 6.006], [4.532, 5.652, 7.366], [8.241, 4.316, 5.057], [0.747, 9.041, 7.924], [4.242, 4.443, 10.104], [1.507, 6.902, 11.874], [7.326, 6.556, 11.025], [0.064, 6.421, 12.424], [8.18, 1.117, 6.019], [0.695, 7.567, 5.647], [9.844, 1.242, 8.028], [0.072, 10.287, 5.825], [0.232, 5.026, 5.176], [1.667, 10.224, 10.096], [2.716, 5.594, 5.59], [6.854, 4.629, 5.872], [5.634, 1.477, 6.239], [7.288, 1.22, 8.43], [5.42, 1.364, 15.654], [9.772, 1.103, 6.377], [8.273, 9.919, 15.347], [5.046, 8.304, 6.818], [3.22, 8.6, 8.548], [6.726, 4.602, 9.286], [7.451, 6.056, 9.42], [6.85, 6.189, 6.382], [1.746, 8.842, 9.257], [0.929, 5.877, 7.605], [10.278, 2.436, 5.579], [0.505, 0.43, 10.987], [7.044, 1.832, 6.934], [2.353, 7.519, 13.157], [2.949, 2.996, 20.93], [5.191, 1.389, 17.573], [1.7, 6.488, 22.516], [5.803, 4.743, 22.94], [3.892, 3.079, 17.172], [2.712, 9.917, 18.741], [0.554, 4.739, 22.943], [1.701, 2.99, 22.516], [6.896, 0.928, 18.539], [8.198, 2.99, 20.93], [9.367, 1.07, 19.248], [9.72, 6.598, 17.379], [9.612, 8.238, 21.412], [6.95, 2.991, 22.517], [6.099, 4.569, 15.404], [2.624, 3.064, 18.807], [0.556, 8.239, 22.937], [4.363, 8.242, 21.412], [5.477, 9.992, 21.127], [1.48, 4.878, 18.755], [5.124, 4.696, 17.256], [9.356, 2.805, 17.403], [0.555, 1.241, 22.939], [8.197, 6.494, 20.93], [1.608, 1.293, 18.952], [1.266, 5.273, 15.862], [1.918, 3.258, 15.032], [2.996, 4.744, 22.888], [8.251, 6.657, 18.727], [0.226, 6.487, 21.127], [3.873, 6.376, 17.126], [0.458, 3.453, 13.818], [4.107, 8.165, 19.285], [8.078, 9.836, 18.818], [7.012, 5.847, 17.236], [0.228, 2.991, 21.126], [2.947, 9.99, 20.929], [9.27, 9.036, 14.373], [9.613, 4.739, 21.413], [1.636, 8.098, 18.706], [4.151, 4.752, 19.233], [0.215, 1.217, 17.404], [4.254, 10.048, 17.454], [8.247, 1.244, 22.888], [1.699, 9.989, 22.514], [2.716, 6.686, 15.01], [4.069, 1.407, 19.299], [8.277, 0.85, 14.637], [9.613, 1.241, 21.412], [5.805, 1.241, 22.942], [6.949, 6.492, 22.515], [8.066, 2.758, 18.856], [2.997, 8.241, 22.887], [2.793, 6.517, 18.884], [2.997, 1.243, 22.882], [6.906, 8.261, 18.402], [8.244, 4.742, 22.885], [4.363, 4.742, 21.413], [9.008, 4.708, 19.16], [8.248, 8.241, 22.888], [8.197, 9.992, 20.931], [10.422, 4.678, 17.222], [5.476, 2.991, 21.128], [2.948, 6.491, 20.93], [5.806, 8.244, 22.939], [6.331, 3.302, 18.073], [0.224, 9.99, 21.126], [3.33, 4.676, 14.557], [4.365, 1.241, 21.411], [6.951, 9.991, 22.517], [5.476, 6.493, 21.125], [0.296, 1.314, 15.392], [4.923, 2.339, 13.278], [0.329, 8.284, 17.248], [9.381, 8.305, 19.298], [4.55, 7.832, 15.177], [8.942, 9.933, 16.901], [5.114, 8.222, 17.375], [1.328, 10.104, 14.549], [9.15, 2.664, 14.523], [8.865, 10.417, 12.829], [5.095, 4.122, 13.787], [7.446, 0.72, 11.892], [2.895, 1.374, 14.655], [8.846, 4.428, 15.698], [10.301, 3.779, 11.658], [1.331, 2.971, 17.058], [9.456, 7.121, 13.879]]}, "structure_after_r2SCAN": {"cell_angstrom": [10.5, 10.5, 28.0], "elements": "Si O Si O Si O Si Si O O O Si O Si O O O Si O O O O Si O Si O O O O Si O O O O O O Si Si Si Si Si O O O O O Si O O O O O O O O O Si O O O Si Si O O O Si O Si O O Si Si O O Hf Hf O O Hf O Hf O O O O Hf Hf O Hf O Hf O O Hf O O O O O Hf O Hf O O O O Hf O O O O Hf O O Hf O O Hf Hf O O Hf O Hf Hf O Hf O O O Hf O O O Hf O O O O O O Hf Hf O O O Mg O O O Mg Y Mg Mg Mg O O O Y O Mg", "tags": "01010000111111011111110110011001001011101000011110000010000101001101001012122112212112211222111221112121111122121111221112221212122122122212122211111111111111111", "positions_angstrom": [[3.743, 9.258, 7.155], [5.945, 2.885, 10.926], [0.996, 9.025, 6.314], [0.648, 1.871, 11.066], [5.669, 6.847, 7.321], [3.729, 0.395, 7.368], [1.188, 6.043, 5.994], [9.689, 3.949, 5.763], [5.945, 8.069, 12.647], [4.29, 9.891, 13.409], [4.552, 7.023, 10.658], [7.373, 2.205, 11.378], [1.328, 7.599, 10.251], [8.746, 1.206, 9.209], [6.398, 7.084, 8.746], [7.263, 6.148, 13.898], [2.328, 5.554, 11.562], [5.173, 8.655, 13.964], [0.215, 4.614, 9.778], [9.419, 0.036, 10.159], [6.348, 9.033, 15.056], [0.812, 9.729, 16.765], [3.985, 4.706, 6.116], [1.148, 7.651, 15.481], [3.828, 5.603, 11.015], [5.349, 4.508, 5.19], [6.988, 3.467, 7.023], [8.535, 2.526, 10.169], [8.116, 2.994, 12.59], [10.188, 5.199, 8.428], [9.614, 4.097, 7.39], [0.104, 10.064, 12.315], [8.946, 6.193, 8.713], [3.477, 3.138, 6.354], [5.005, 5.415, 12.257], [4.702, 2.614, 8.436], [3.982, 0.918, 13.901], [5.829, 6.791, 11.704], [5.388, 3.581, 9.56], [4.295, 1.884, 7.051], [7.2, 5.064, 15.045], [2.595, 9.152, 6.006], [4.532, 5.652, 7.366], [8.241, 4.316, 5.057], [0.747, 9.041, 7.924], [4.065, 4.428, 9.987], [1.237, 6.819, 11.684], [7.302, 6.483, 11.016], [-0.205, 6.224, 12.102], [8.18, 1.117, 6.019], [0.695, 7.567, 5.647], [9.844, 1.242, 8.028], [0.072, 10.287, 5.825], [0.232, 5.026, 5.176], [1.642, 10.142, 10.097], [2.716, 5.594, 5.59], [6.854, 4.629, 5.872], [5.634, 1.477, 6.239], [7.288, 1.22, 8.43], [5.039, 1.204, 15.102], [9.772, 1.103, 6.377], [7.888, 9.643, 14.909], [5.046, 8.304, 6.818], [3.22, 8.6, 8.548], [6.652, 4.61, 9.259], [7.443, 6.034, 9.383], [6.85, 6.189, 6.382], [1.734, 8.801, 9.214], [0.929, 5.877, 7.605], [10.278, 2.436, 5.579], [0.421, 0.328, 10.908], [7.044, 1.832, 6.934], [1.879, 7.578, 12.986], [2.442, 2.667, 20.374], [4.707, 1.097, 17.032], [1.193, 6.159, 21.961], [5.296, 4.414, 22.384], [3.357, 2.726, 16.638], [2.254, 9.617, 18.236], [0.046, 4.41, 22.387], [1.193, 2.661, 21.961], [6.404, 0.619, 17.975], [7.691, 2.661, 20.375], [8.854, 0.794, 18.712], [9.312, 6.296, 16.885], [9.105, 7.909, 20.856], [6.443, 2.662, 21.961], [5.967, 4.011, 14.828], [2.141, 2.786, 18.309], [0.049, 7.91, 22.381], [3.855, 7.913, 20.856], [4.97, 9.663, 20.571], [0.99, 4.586, 18.274], [4.625, 4.347, 16.393], [8.787, 2.464, 16.734], [0.048, 0.912, 22.384], [7.69, 6.164, 20.374], [1.13, 1.003, 18.489], [1.082, 4.968, 15.479], [1.832, 2.951, 14.77], [2.489, 4.415, 22.333], [7.779, 6.322, 18.144], [-0.281, 6.158, 20.571], [3.545, 6.127, 16.65], [0.348, 3.168, 13.624], [3.66, 7.868, 18.747], [7.562, 9.517, 18.292], [6.612, 5.586, 16.558], [-0.279, 2.662, 20.57], [2.44, 9.661, 20.373], [8.822, 8.706, 13.924], [9.106, 4.41, 20.858], [1.186, 7.791, 18.372], [3.613, 4.413, 18.691], [-0.294, 0.898, 16.974], [3.779, 9.755, 16.888], [7.74, 0.915, 22.332], [1.192, 9.66, 21.958], [2.396, 6.454, 14.715], [3.601, 1.068, 18.762], [7.849, 0.555, 14.18], [9.106, 0.912, 20.857], [5.298, 0.912, 22.386], [6.442, 6.162, 21.96], [7.539, 2.473, 18.238], [2.49, 7.912, 22.331], [2.342, 6.187, 18.345], [2.49, 0.913, 22.326], [6.432, 7.925, 17.907], [7.737, 4.413, 22.329], [3.855, 4.413, 20.857], [8.512, 4.37, 18.57], [7.741, 7.912, 22.333], [7.69, 9.663, 20.375], [10.033, 4.402, 16.668], [4.969, 2.662, 20.572], [2.44, 6.162, 20.374], [5.298, 7.914, 22.384], [5.803, 3.01, 17.448], [-0.283, 9.661, 20.571], [3.413, 4.385, 14.578], [3.858, 0.912, 20.855], [6.444, 9.662, 21.962], [4.969, 6.164, 20.57], [-0.213, 0.867, 14.992], [3.874, 2.141, 12.868], [-0.157, 7.976, 16.982], [8.897, 7.99, 18.742], [4.223, 7.603, 14.743], [8.531, 9.639, 16.455], [4.671, 7.932, 16.911], [0.983, 9.678, 14.331], [8.909, 2.288, 14.334], [8.597, 10.244, 12.424], [4.926, 3.707, 13.244], [7.214, 0.645, 11.479], [2.443, 0.892, 14.558], [8.636, 4.318, 15.144], [10.181, 3.662, 11.567], [0.828, 2.654, 16.586], [8.785, 6.914, 13.09]]}, "run_times": ["melt and quench of 2 cells with the learned potential PET-MAD, 64 runs (161 atoms): 2,203 to 5,291 s each on 4 vCPUs (AMD EPYC, Intel Xeon).", "r²SCAN relaxation, 128 runs (161 atoms): 107 to 1,640 s each on 16 vCPUs (AMD EPYC, Intel Xeon).", "HSE06 single point, 4 runs (161 atoms): 355 to 599 s each on 16 vCPUs (AMD EPYC)."]}